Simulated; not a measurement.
{"formula": "La2NbO5", "space_group": "Pnma", "property": "orbital make-up of the electronic states", "method": {"name": "r²SCAN, with Löwdin's projections of the states", "program": "our DFT code", "known_error": "In our tests on 61 crystals, our DFT code and VASP agreed within 0.05 eV on a centre and 1 point on a share nine times in ten, but another choice of orbitals often changes a share by 10 to 60% of itself, and typically moves a centre by 0.1 eV, or by 0.3 for an early metal's d and 0.7 for a metal's p."}, "notes": ["Our DFT code projects the states on free atoms' orbitals, made orthogonal by Löwdin's method, and our own script averages over energy, so counts and shares are approximate.", "A shell's centre is the mean energy of the middle 80% of its filled states, over all its element's atoms, and its marks are the means around their 10% and 90% points. Its count includes its share of the bonds, so a formally empty shell has one too.", "What a shell has below the lowest energy that is counted, as in the 2s bands of N, O and F, is left out, so its count can be short.", "Energies are from the Fermi level, and states are counted down to −12 eV. A shell may have gaps between its marks, so its centre is a mean and needn't be a level. Weight in a distant band can pull a mark far out, and the centre too.", "Densities of states are of both spins, and are converged to about 5%, except beside narrow peaks and in dips. Those at the Fermi level are averaged over about 0.1 eV, so beside a steep edge they take in its tail.", "The rest of the states lies in shells that aren't named, such as most elements' outer s, or in no orbital, as between the atoms. Most metals' empty p shells aren't projected on, so their neighbours' counts and shares take in part of that weight.", "The d shell of La is wide enough to take in part of the neighbours' states, so its weight in the filled states and at the Fermi level can be too high.", "The f shell of La is empty in the free atom, so its count is mixed in from other states, and its weight in the filled states and at the Fermi level depends much on the projection.", "The remaining notes are on the crystal's structure and ground state.", "Without a U, r²SCAN can turn an insulating oxide or halide with moments into a metal.", "r²SCAN can give a metal moments that are too large, or that the real one lacks, and can choose the wrong order."], "caution": "The crystal's structure or ground state is in some doubt; see the notes after the results.", "values": {"filled_shells": {"La 5d": {"electrons_per_atom": 1.1, "centre_eV": -5.69, "lower_mark_eV": -7.1, "upper_mark_eV": -3.8}, "La 4f": {"electrons_per_atom": 0.2, "centre_eV": -4.61, "lower_mark_eV": -6.2, "upper_mark_eV": -3.2}, "Nb 4d": {"electrons_per_atom": 2.8, "centre_eV": -5.76, "lower_mark_eV": -7.4, "upper_mark_eV": -0.3}, "O 2p": {"electrons_per_atom": 4.8, "centre_eV": -5.38, "lower_mark_eV": -7.1, "upper_mark_eV": -4.0}}, "states_at_the_fermi_level_per_eV_per_atom": 0.17, "mean_states_per_eV_per_atom_in_ranges_from_the_fermi_level": {"−1.5 to 0 eV": 0.083, "−0.3 to 0 eV": 0.13, "0 to 0.3 eV": 0.14, "0 to 1.5 eV": 0.41}, "shares_at_the_fermi_level_percent": {"Nb 4d": 74, "O 2p": 15, "La 5d": 4, "La 4f": 2, "the rest": 4}, "states_at_the_fermi_level_per_eV_per_atom_of_its_element": {"La 5d": 0.027, "La 4f": 0.013, "Nb 4d": 1.0, "O 2p": 0.041}}, "structure": {"cell": {"a": 11.217, "b": 3.98, "c": 11.443}, "sites": [["La", "4c", 0.0984, 0.25, 0.2218], ["La", "4c", 0.1278, 0.25, 0.5717], ["Nb", "4c", 0.1832, 0.25, 0.881], ["O", "4c", 0.0397, 0.25, 0.7915], ["O", "4c", 0.2333, 0.25, 0.0442], ["O", "4c", 0.2633, 0.25, 0.3826], ["O", "4c", 0.2818, 0.25, 0.7382], ["O", "4c", 0.4969, 0.25, 0.0964]], "relaxed_in": "r²SCAN", "starting_structure": "a calculated one from the Alexandria database"}, "ground_state": {"method": "r²SCAN", "program": "our DFT code", "energy_above_hull_meV_per_atom": 91, "magnetic_order": "ferromagnetic", "kind_of_order_is_decided_in_this_method": false}, "notes_on_the_results": {"notes": ["Within 1.5 eV of the Fermi level the density of states, per eV and atom and averaged over about 0.1 eV, is highest (0.72) at +1.20 eV. Unaveraged, it is under 0.002, as in a gap or a very light band, from about −3.67 to −0.87 eV.", "The remaining notes are on the crystal's structure and ground state.", "The magnetic order is undecided, since the lowest states are too close to rank with confidence."]}, "run_times": {"this_property": ["Our DFT code, r²SCAN single point with density of states (32 atoms, 108 k-points, 612-point k-mesh for the density of states, spin-polarised): 5.0 min on 16 vCPUs (AMD EPYC)."]}}